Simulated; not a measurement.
{"formula": "W2MoSe2S4", "space_group": "P-6m2", "property": "band gap under pressure", "method": {"name": "r²SCAN+rVV10, from cells of slightly less and more volume with the shape and atoms relaxed, at 0 K", "program": "dft", "known_error": "In our tests of r²SCAN on nine mostly stiff crystals without moments, the gap's dE/d ln V was on average 1.0 eV from the measured one and its dE/dP 7 meV per GPa, though a soft crystal's error per GPa can be many times that."}, "notes": ["Its molecules, chains or layers are only weakly bound to one another, so the modulus, and any slope per GPa, is rough.", "The slopes leave out spin–orbit coupling, which can change them.", "The remaining notes are on the crystal's structure and ground state.", "The gap in r²SCAN+rVV10 is typically 20 to 30% too narrow, by our tests."], "caution": "Some of these results are doubtful; see the notes after them.", "structure": {"cell": {"a": 3.21, "c": 19.655}, "sites": [["W", "2g", 0, 0, 0.327], ["Mo", "1c", "1/3", "2/3", 0], ["Se", "2g", 0, 0, 0.086], ["S", "2h", "1/3", "2/3", 0.2481], ["S", "2h", "1/3", "2/3", 0.4058]], "relaxed_in": "r²SCAN+rVV10", "starting_structure": "a calculated one from the Alexandria database"}, "values": {"gap_slope_with_pressure_meV_per_GPa": null, "gap_slope_with_log_volume_eV": null, "least_direct_gap_slope_with_log_volume_eV": -1.49, "hydrostatic_bulk_modulus_GPa": 35.9}, "ground_state": {"method": "r²SCAN+rVV10", "program": "dft", "energy_above_hull_meV_per_atom": 20, "band_gap_eV": 1.12, "band_gap_with_spin_orbit_eV": 1.07, "magnetic_order": "none"}, "notes_on_the_results": {"notes": ["With 2% less and more volume (steps of 0.02 in ln V), and the shape and atoms relaxed, the pressure changes by +0.82 and −0.61 GPa, which is a bulk modulus of 35.9 GPa. Each 1% of volume changes a by 0.11% and c by 0.79%.", "The r²SCAN+rVV10 gap changes by −23 meV when squeezed and by +13 meV when stretched. Those make no single slope. The squeezed side alone gives a dE/d ln V of 1.16 eV and the stretched side 0.65, and neither counts as a result.", "The least direct gap changes by +29 meV when squeezed and by −31 meV when stretched, so its dE/d ln V is −1.49 eV and its dE/dP is 41.6 meV per GPa.", "A small strain leads to a lower energy, so the structure may be unstable, and these results are for it with its symmetry kept."]}, "run_times": {"this_property": ["r²SCAN+rVV10 relaxation in a fixed cell, 7 runs (9 atoms, 288 k-points): from 5 s (1 step) to 24 s (6 steps) on 16 vCPUs (AMD EPYC), summing to 97 s.", "r²SCAN+rVV10 single point with band energies, 3 runs (9 atoms, 98 k-points, bands at 32 k-points): 17 s each on 4 vCPUs (AMD EPYC), summing to 51 s.", "Together these used 29 vCPU-minutes."]}}